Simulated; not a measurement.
{"formula": "GdCo2CmO6", "space_group": "Pmc2_1", "property": "relaxed structure and formation energy", "method": {"name": "r²SCAN+U (U = 2.3 eV on Co)", "program": "dft", "known_error": "On oxides and halides with a U in our tests, it missed measured formation enthalpies by 0.03 eV per atom and volumes by 1% on average."}, "notes": ["DFT took every step of the relaxation. No distortion of lower symmetry was looked for, except any that an order of spins or orbitals brings, so the crystal may be unstable against one.", "The values with spin–orbit coupling rest on a further run, with no atom moved and the spins started along c. All the others leave it out. With Pa to Cm we haven't tested the coupling's effect on the formation energy against measurement, and it can differ much between functionals and between programs.", "The hull is built from a list of measured and predicted phases of these elements, in the same method. Most of those were relaxed by a learned potential and then loosely by DFT, which in a few left the potential's cell as it was.", "The energies of the metals with a U, and of O₂, F₂ and Cl₂, each have a shift that is fitted to measured formation enthalpies.", "The density takes Cm's mass number as 247.", "A label such as O1 counts that element's sites, in the structure's order.", "Our list of phases has no other structure of this formula, so none was compared.", "Nearly all the compounds of Cm from which the hull is built are copies of like elements' compounds, so a missing competing phase is likelier than usual.", "Curium has no stable isotope, so this crystal is radioactive.", "In our tests on oxides, the gap in r²SCAN with a U missed measured ones by 0.5 eV on average, and was about as often too wide as too narrow.", "With spin–orbit coupling a gap in r²SCAN+U is usually too narrow, so it needn't be nearer the real one than the gap without.", "r²SCAN+U can choose the wrong magnetic order, or give one to a crystal that really has none."], "caution": "Some of these results are doubtful; see the notes after them.", "values": {"formation_energy_eV_per_atom": -2.474, "energy_above_hull_meV_per_atom": 21, "band_gap_eV": 1.28, "gap_is_direct": false, "least_direct_gap_eV": 1.35, "density_g_per_cm3": 9.56, "volume_Å3_per_atom": 10.74, "magnetic_order": "antiferromagnetic", "kind_of_order_is_decided_in_this_method": true, "net_moment_μB_per_formula_unit": 0.0, "formation_energy_with_spin_orbit_eV_per_atom": -2.467, "band_gap_with_spin_orbit_eV": 0.79, "dimensions_of_bonding": 3, "is_polar": true, "nearest_neighbours_Å": {"Co–O": 1.92, "Gd–O": 2.29, "Cm–O": 2.31}, "neighbours": {"Gd": "8 O at 2.29 to 2.60 Å [1 more O at 3.06 Å]", "Co": "6 O (1 at 1.92, 3 at 1.94 and 2 at 1.95 Å) [CoO₆ octahedron]", "Cm": "8 O at 2.31 to 2.66 Å [2 more O at 3.02 to 3.10 Å]", "O1": "2 Co at 1.92 Å (151° apart) and 2 Gd at 2.29 and 2.35 Å", "O2": "2 Co at 1.94 Å (154° apart) and 2 Cm at 2.31 and 2.40 Å", "O3": "2 Co at 1.94 and 1.95 Å (152° apart), 2 Gd at 2.32 and 2.48 Å and 1 Cm at 2.66 Å", "O4": "2 Co at 1.94 and 1.95 Å (153° apart), 2 Cm at 2.35 and 2.53 Å and 1 Gd at 2.60 Å"}, "shortest_distances_of_other_pairs_Å": {"Gd–Co": 3.04, "Co–Cm": 3.08, "Gd–Gd": 3.69, "Cm–Cm": 3.7, "Co–Co": 3.72, "Gd–Cm": 3.8}, "lowest_mixture_of_other_formulas": [{"formula": "Co3O4", "space_group": "Fd-3m", "share_of_atoms": 0.446, "formation_energy_eV_per_atom": -1.309, "structure_is_from": "the Materials Project"}, {"formula": "Cm11O20", "space_group": "P-1", "share_of_atoms": 0.282, "formation_energy_eV_per_atom": -3.302, "structure_is_by_analogy": true}, {"formula": "Gd2O3", "space_group": "Ia-3", "share_of_atoms": 0.227, "formation_energy_eV_per_atom": -3.81, "structure_is_from": "the Materials Project"}, {"formula": "GdCoO3", "space_group": "Pnma", "share_of_atoms": 0.045, "formation_energy_eV_per_atom": -2.531, "structure_is_by_analogy": true}], "energy_above_that_mixture_meV_per_atom": 21}, "structure": {"cell": {"a": 7.508, "b": 5.288, "c": 5.409}, "sites": [["Gd", "2a", 0, 0.2373, 0], ["Co", "4c", 0.2475, 0.2503, 0.4457], ["Cm", "2b", 0.5, 0.2619, 0.895], ["O", "2a", 0, 0.3371, 0.4243], ["O", "2b", 0.5, 0.1703, 0.4613], ["O", "4c", 0.202, 0.0433, 0.7362], ["O", "4c", 0.2903, 0.4557, 0.1545]], "relaxed_in": "r²SCAN+U (U = 2.3 eV on Co)", "before_relaxation": {"source": "a guess, made by putting other elements into another crystal's structure, with its cell estimated from like compounds, by learned potentials and a fit to DFT's volumes", "space_group": "Pmc2_1", "cell": {"a": 7.561, "b": 5.334, "c": 5.39}, "sites": [["Gd", "2a", 0, 0.2373, 0], ["Co", "4c", 0.2466, 0.2513, 0.4456], ["Cm", "2b", 0.5, 0.2606, 0.8956], ["O", "2a", 0, 0.3405, 0.4253], ["O", "2b", 0.5, 0.1718, 0.4563], ["O", "4c", 0.2009, 0.0428, 0.7379], ["O", "4c", 0.29, 0.4572, 0.1531]]}}, "notes_on_the_results": {"notes": ["One compound that might be among its lowest competing phases, Co₃Cm₄O₁₀ (structure by analogy, space group P2_1/c, with 68 atoms in its primitive cell), went uncalculated, so the energy above the hull may be too low.", "Through its 8 O, Gd shares faces with 2 Co, edges with 2 Gd, 4 Co and 2 Cm, and corners with 2 Gd, 2 Co and 4 Cm. Through its 6 O, Co shares faces with 1 Gd and 1 Cm, edges with 2 Gd and 2 Cm, and corners with 1 Gd, 6 Co (Co–O–Co 151 to 154°) and 1 Cm. Through its 8 O, Cm shares faces with 2 Co, edges with 2 Gd, 4 Co and 2 Cm, and corners with 4 Gd, 2 Co and 2 Cm.", "The formation energy is relative to ferromagnetic hcp Gd, Co's fitted energy, antiferromagnetic distorted double hcp Cm and O₂'s fitted energy.", "The relaxed crystal is itself among the listed phases, one built by analogy with a form of LaNdCo₂O₆.", "Occupations of the d shells' natural orbitals, out of 1 for each spin, with U = 2.3 eV on Co: Co, majority 1.00, 0.99 × 2, 0.33, 0.32 and minority 1.00, 0.99 × 2, 0.32, 0.29.", "The band gap is indirect, from a point near k = (0.49, 0.06, 0.27) to Γ. The least direct gap lies at Γ. Here k is in the reciprocal axes of the conventional cell."]}, "run_times": {"relaxation_and_ground_state": ["r²SCAN+U single point, 19 runs (20 atoms, spin-polarised): from 99 s (54 k-points, light settings) to 9.4 min (36 k-points) on 4 vCPUs (Intel Xeon), summing to 58 min.", "r²SCAN+U single point, 24 runs (spin-polarised): from 30 s to 6.2 min (both of those: 20 atoms, 120 k-points, light settings) on 16 vCPUs, summing to 47 min.", "r²SCAN+U search for the lowest filling of the orbitals, 2 runs (20 atoms, 18 k-points, spin-polarised, light settings): 10 to 21 min each on 4 vCPUs (Intel Xeon).", "r²SCAN+U relaxation, 2 runs (20 atoms, spin-polarised): 1.9 min (36 k-points, 7 steps) and 8.8 min (200 k-points, 6 steps) on 16 vCPUs (AMD EPYC).", "r²SCAN+U single point with band energies, 4 runs (20 atoms, spin-polarised): from 35 s (36 k-points, bands at 18 k-points) to 4.3 min (200 k-points, bands at 102 k-points) on 16 vCPUs, summing to 13 min.", "r²SCAN+U+SOC single point with band energies, 2 runs (20 atoms, 36 k-points): 6.2 min (bands at 18 k-points) and 51 min (with a search for the band edges over many further k-points) on 16 vCPUs (Intel Xeon).", "Together these used 40 vCPU-hours."]}}